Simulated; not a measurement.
{"formula": "RhPtCuSn", "space_group": "F-43m", "property": "plasma frequency and Fermi velocity", "method": {"name": "r²SCAN", "program": "The DFT code and BoltzTraP2 26.3.1", "known_error": "In our tests on 28 metals, its plasma frequencies missed the measured ones by 13% in the median and were mostly too high, most of all in the magnets Fe and FeSn, at 1.7 and 2.6 times the measured."}, "notes": ["BoltzTraP2 interpolated the bands from 120 irreducible k-points. The sums over the Fermi surface are at 300 K, without spin–orbit coupling. The plasma frequency is Drude's, unscreened. All electrons are taken to have one mean free path λ, which isn't calculated. Correlations that make electrons heavier are left out."], "values": {"plasma_frequency_eV": 5.69, "rms_fermi_velocity_1e5_m_per_s": 5.14, "resistivity_times_mean_free_path_1e-16_ohm_m2": 9.52}, "structure": {"cell": {"a": 6.226}, "sites": [["Rh", "4a", 0, 0, 0], ["Pt", "4b", 0.5, 0.5, 0.5], ["Cu", "4c", 0.25, 0.25, 0.25], ["Sn", "4d", 0.75, 0.75, 0.75]], "relaxed_in": "r²SCAN", "starting_structure": "a calculated one from the Alexandria database"}, "ground_state": {"method": "r²SCAN", "program": "dft", "energy_above_hull_meV_per_atom": 53, "magnetic_order": "none"}, "notes_on_the_results": {"notes": ["On their own k-mesh, these sums have 0.71 states per eV and atom at the Fermi level."]}, "run_times": {"this_property": ["r²SCAN single point with band energies, 3 runs (4 atoms, 9×9×9 k-mesh): from 7 s (bands at 56 k-points) to 15 s (bands at 320 k-points) on 4 vCPUs (AMD EPYC), summing to 31 s.", "BoltzTraP2, band interpolation and Boltzmann transport, 2 runs (4 atoms, 3 bands): 12 s (120 irreducible k-points) and 15 s (56 irreducible k-points) on 4 vCPUs (Intel Xeon).", "Together these used 3.9 vCPU-minutes."]}}